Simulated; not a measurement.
{"formula": "Y2RuPt3Si4", "space_group": "P-4m2", "property": "Bader charges", "method": {"name": "r²SCAN, with Bader's analysis of the density", "program": "our DFT code", "known_error": "In our tests on over 100 crystals, our DFT code's and VASP's mean charges of an element differed by 0.01 e in the median, and by about 0.3 e at most, in perchlorates, where our DFT code's match a calculation with all the electrons."}, "notes": ["Sites are numbered by element in the order of the structure's list, and are given only where an element's atoms differ by 0.05 e or more.", "A Bader charge is not an oxidation state: in a salt it's usually smaller, and in an alloy it also counts how the atoms share the space.", "Our own script averages the atoms' charges, and gives any maximum of the density on a bond between two like atoms of a non-metal or metalloid to those atoms.", "Electrons between the atoms, as in an electride, count as an atom's unless the density has a maximum there.", "The values leave out spin–orbit coupling."], "structure": {"cell": {"a": 4.12, "c": 9.936}, "sites": [["Y", "2g", 0, 0.5, 0.2531], ["Ru", "1a", 0, 0, 0], ["Pt", "1b", 0.5, 0.5, 0], ["Pt", "2g", 0, 0.5, 0.6282], ["Si", "1c", 0.5, 0.5, 0.5], ["Si", "1d", 0, 0, 0.5], ["Si", "2g", 0, 0.5, 0.8708]], "relaxed_in": "r²SCAN", "starting_structure": "a calculated one from the Alexandria database"}, "values": {"mean_charges_e": {"Y": 1.81, "Ru": -0.84, "Pt": -2.11, "Si": 0.89}, "charges_of_unlike_sites_e": {"Pt1": -1.6, "Pt2": -2.37, "Si1": 1.06, "Si2": 1.04, "Si3": 0.73}, "mean_basin_volumes_Å3": {"Y": 14.6, "Ru": 19.2, "Pt": 24.5, "Si": 11.7}}, "ground_state": {"method": "r²SCAN", "program": "our DFT code", "energy_above_hull_meV_per_atom": 0, "magnetic_order": "none"}, "run_times": {"this_property": ["Our DFT code, r²SCAN single point with Bader charges (10 atoms, 576 k-points): 44 s on 4 vCPUs (AMD EPYC)."]}}